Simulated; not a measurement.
{"formula": "ZrCl4", "space_group": "Pca2_1", "property": "effective masses", "method": {"name": "r²SCAN+rVV10 without spin–orbit coupling or phonons, as the bare bands' conductivity masses, averaged over each edge's carriers at 300 K", "program": "The DFT code and BoltzTraP2 26.3.1"}, "notes": ["A carrier's mass is the harmonic mean over directions.", "The distance to the next band is the least at one k-point, among the states within 0.1 eV of the edge.", "Spin–orbit coupling splits a degenerate valence top, and can make the holes' density-of-states mass lighter.", "Coordinates of k are in the reciprocal axes of the conventional cell.", "The remaining notes are on the crystal's structure and ground state.", "The gap of a halide in r²SCAN+rVV10 is typically 25 to 35% too narrow, by our tests."], "caution": "Some of these results are doubtful; see the notes after them.", "values": {"electron_mass_mₑ": 4.9, "electron_masses_by_direction_mₑ": {"along a": 2.9, "along b": 4.9, "along c": 15}, "electron_density_of_states_mass_mₑ": 8.0, "effective_density_of_conduction_states_at_300_K_per_cm3": 5.7e+20, "conduction_bottom_at": "near k = (0.44, 0, 0)", "distance_to_the_next_conduction_band_eV": 0.0, "hole_mass_mₑ": 6.2, "hole_masses_by_direction_mₑ": {"along b": 2.9, "along c": 8.8, "along a": 40}, "hole_density_of_states_mass_mₑ": 9.8, "effective_density_of_valence_states_at_300_K_per_cm3": 7.8e+20, "valence_top_at": "near k = (0.44, 0, 0)", "distance_to_the_next_valence_band_eV": 0.0}, "structure": {"cell": {"a": 6.217, "b": 7.328, "c": 11.905}, "sites": [["Zr", "4a", 0.0782, 0.1671, 0], ["Cl", "4a", 0.0751, 0.6332, 0.3711], ["Cl", "4a", 0.0915, 0.111, 0.3852], ["Cl", "4a", 0.226, 0.3711, 0.128], ["Cl", "4a", 0.2494, 0.8918, 0.6164]], "relaxed_in": "r²SCAN+rVV10", "starting_structure": "a calculated one from the Open Quantum Materials Database"}, "ground_state": {"method": "r²SCAN+rVV10", "program": "dft", "energy_above_hull_meV_per_atom": 0, "magnetic_order": "none"}, "notes_on_the_results": {"notes": ["Two bands meet at the valence top."], "on_the_method": {"known_error": "We have no test on bands as narrow as its electrons' and holes', whose masses depend strongly on the functional, and whose real carriers often hop as small polarons."}}, "run_times": {"this_property": ["r²SCAN+rVV10 single point with band energies, 5 runs (20 atoms, 18 k-points): from 21 s (bands at 28 k-points) to 90 s (bands at 320 k-points) on 16 vCPUs (AMD EPYC), summing to 4.7 min.", "r²SCAN+rVV10 single point with band energies (20 atoms, 18 k-points, bands at 2 k-points): 20 s on 4 vCPUs (AMD EPYC).", "BoltzTraP2, band interpolation and Boltzmann transport (20 atoms, 22 bands, 374 irreducible k-points): 5 s on 4 vCPUs (Intel Xeon).", "Together these used 76 vCPU-minutes."]}}